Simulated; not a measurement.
{"formula": "Fe2B", "space_group": "I4/mcm", "property": "relaxed structure and ground state", "method": {"name": "PBEsol", "program": "VASP 6.6.1", "in_general": "The crystal is relaxed with density functional theory in VASP, a plane-wave PAW code, using PBEsol, a GGA functional, with spin. DFT starts from a learned potential's guess (PET-MAD or PET-OMat) where that lies near the starting structure, and from the starting structure too where the guess goes far. A few collinear magnetic orders are tried wherever a moment survives, and the relaxation keeps the starting symmetry unless such an order lowers it. All this is at 0 K, for perfectly ordered crystals, without zero-point energy, spin–orbit coupling, a Hubbard U or long-range dispersion forces. VASP gives the energies, forces and stresses, and our own optimiser moves the atoms and the cell, with the stress corrected for the finite cutoff."}, "values": {"volume_Å3_per_atom": 8.61, "density_g_per_cm3": 7.88, "formation_energy_eV_per_atom": -0.354, "band_gap_eV": 0.0, "magnetic_order": "ferromagnetic", "net_spin_moment_μB_per_formula_unit": 3.25, "largest_atomic_spin_moment_μB": 1.65}, "structure": {"cell": {"a": 4.984, "c": 4.159}, "sites": [["Fe", "8h", 0.1654, 0.6654, 0], ["B", "4a", 0, 0, 0.25]], "relaxed_in": "PBEsol", "starting_structure": "a measured one from the Crystallography Open Database", "before_relaxation": {"space_group": "I4/mcm", "cell": {"a": 5.109, "c": 4.249}, "sites": [["Fe", "8h", 0.1661, 0.6661, 0], ["B", "4a", 0, 0, 0.25]]}}, "measured": ["Measured at an unlisted temperature: a = 5.109 Å and c = 4.249 Å (Anisotropy in single-crystal refractory compounds, Proceedings of an international symposium 1, 3, 1968; COD 1511153). The relaxed volume is 6.8% smaller. In the measured cell, the relaxed fractional coordinates put every atom within 0.01 Å of its measured place."], "notes_on_the_results": {"notes": ["Relaxed Fe₂B: space group I4/mcm, 6 atoms in the primitive cell, 8.61 Å³ per atom, 7.88 g/cm³", "Neighbours: Fe has 4 B at 2.13 Å and 11 Fe at 2.33 to 2.65 Å. B has 2 B at 2.08 Å and 8 Fe at 2.13 Å.", "Formation energy: −0.354 eV per atom, from hcp Fe (space group P6_3/mmc, antiferromagnetic in PBEsol, unlike the real metal; PBEsol puts this form 36 meV per atom lower than bcc Fe) and α-rhombohedral B (space group R-3m).", "Magnetism: ferromagnetic, with a net moment of 3.25 μB per formula unit (μ₀M = 1.468 T). The moments within atomic spheres, whose radii are about 0.4 of each atom's shortest bond and so grow with it, are Fe 1.65, B −0.10 μB.", "This is the lowest state found from 16 collinear starts. On the structure relaxed from parallel spins, rougher runs with fewer k-points give the states these energies in meV per Fe, by the share of Fe–Fe pairs that are opposed: parallel, 0; none at 2.33 Å, half at 2.40 Å, half at 2.65 Å and none at 3.72 Å, +60; none at 2.33 Å, half at 2.40 Å, none at 2.65 Å and all at 3.72 Å (0.9 to 1.6 μB on Fe), +80; none at 2.33 Å, half at 2.40 Å, all at 2.65 Å and all at 3.72 Å (0.7 to 1.3 μB on Fe), +107; all at 2.33 Å, none at 2.40 Å, half at 2.65 Å and all at 3.72 Å (1.2 μB on Fe), +110. With each relaxed and with the full k-points, the best other state of short period (none at 2.33 Å, none at 2.40 Å and all at 3.72 Å) lies 60 meV per Fe higher. An order that turns over less often, as with two layers up and two down, or unevenly, as with one spin in four, lies closer to parallel spins, at +57 meV per Fe with the full k-points, but isn't counted as the best other state. The list leaves out further states, from +110 up.", "Band gap (PBEsol): none, so it is a metal. The density of states at the Fermi level, averaged over about 0.1 eV, is 0.83 per eV per atom. Its spin polarisation is 14%, in favour of the minority spin."]}, "run_times": {"this_calculation": ["VASP, PBEsol single point, 18 runs: from 16 s (6 atoms, 8×8×8 k-mesh, light settings) to 5.9 min (12 atoms, 500 k-points, spin-polarised) on 16 vCPUs, summing to 34 min.", "VASP, PBEsol single point, 2 runs (24 atoms, spin-polarised): 5.4 min (128 k-points, light settings) and 9.3 min (216 k-points) on 32 vCPUs (AMD EPYC).", "The learned potential PET-OMat, finite-difference Hessian to precondition DFT's relaxation, 5 runs: from 9 s (6 atoms) to 11 s (24 atoms) on 4 vCPUs (AMD EPYC), summing to 50 s.", "VASP, PBEsol relaxation, 4 runs (spin-polarised): from 1.9 min (6 atoms, 7×7×7 k-mesh, 4 steps) to 19 min (12 atoms, 180 k-points, 4 steps) on 16 vCPUs (AMD EPYC), summing to 43 min.", "VASP, PBEsol relaxation (24 atoms, 100 k-points, spin-polarised, 4 steps): 19 min on 32 vCPUs (AMD EPYC).", "VASP, PBEsol single point with band energies (6 atoms, 864 k-points, bands at 216 k-points, spin-polarised): 2.9 min on 16 vCPUs (AMD EPYC).", "Together these used 39 vCPU-hours."]}}